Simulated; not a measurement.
{"formula": "CaNi4B", "space_group": "P6/mmm", "property": "Raman spectrum", "method": {"name": "harmonic modes at Γ, from force constants by perturbation theory in r²SCAN", "program": "The DFT code, with our own scripts for the modes and their symmetries", "known_error": "In our tests on 8 metals, half of 23 measured Raman lines were met within 2.1%, but three were 13 to 15% off."}, "notes": ["Only a few kinds of bond are examined in naming a mode's motion, so it may also stretch others.", "The lines' areas aren't calculated.", "The k-points can move a metal's low modes far: in our tests a denser mesh raised one by half in one metal, and made a large imaginary one real in another."], "caution": "Some of these results are doubtful; see the notes after them.", "structure": {"cell": {"a": 4.995, "c": 6.776}, "sites": [["Ca", "1a", 0, 0, 0], ["Ca", "1b", 0, 0, 0.5], ["Ni", "2c", "1/3", "2/3", 0], ["Ni", "6i", 0.5, 0, 0.2946], ["B", "2d", "1/3", "2/3", 0.5]], "relaxed_in": "r²SCAN", "starting_structure": "a measured one from the Crystallography Open Database"}, "values": {"lines_allowed_by_symmetry": 6, "strongest_line_cm-1": null, "strongest_line_percent_of_area": null, "strongest_line_efficiency_1e-9_per_cm_per_sr": null, "total_efficiency_1e-9_per_cm_per_sr": null, "lines": [{"frequency_cm-1": 69, "symmetry": "E2g", "kinetic_energy_and_motion": "Ni 99%"}, {"frequency_cm-1": 144, "symmetry": "E1g", "kinetic_energy_and_motion": "Ni 100%"}, {"frequency_cm-1": 191, "symmetry": "E2g", "kinetic_energy_and_motion": "Ni 96%"}, {"frequency_cm-1": 232, "symmetry": "E1g", "kinetic_energy_and_motion": "Ni 100%"}, {"frequency_cm-1": 233, "symmetry": "A1g", "kinetic_energy_and_motion": "Ni 100%"}, {"frequency_cm-1": 542, "symmetry": "E2g", "kinetic_energy_and_motion": "B 94%; stretches Ni–B"}], "optical_modes_by_where_symmetry_allows_them": {"Raman": "A1g + 2E1g + 3E2g", "infrared": "4A2u + 5E1u", "neither Raman nor infrared": "3B1g + B1u + B2g + B2u + E2u"}}, "ground_state": {"method": "r²SCAN", "program": "dft", "energy_above_hull_meV_per_atom": 0, "magnetic_order": "none"}, "notes_on_the_results": {"notes": ["In r²SCAN the crystal has no gap, so any laser would be in resonance.", "A separate calculation of its harmonic spectrum, by frozen waves, found no imaginary mode at its own wavevectors."]}, "run_times": {"this_property": ["r²SCAN DFPT Γ-point phonons with their ground state (12 atoms, 800 k-points): 46 min on 16 vCPUs (AMD EPYC)."]}}